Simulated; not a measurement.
{"formula": "CuScO2", "space_group": "R-3m", "property": "barrier to an ion's migration", "of": {"ion": "Cu", "charge": 1, "mechanism": "vacancy", "path": "the easiest"}, "method": {"name": "r²SCAN in a supercell, on paths from nudged elastic bands in the learned potential PET-MAD", "program": "The DFT code, with UPET 0.3.1 and ASE 3.30 for the paths"}, "notes": ["The barrier is the least energy, above the lowest form of one isolated vacancy, at which the hops that were found join into an endless path. The energy to make the vacancy, its binding to other defects, and zero-point motion are left out.", "The supercell has 64 atoms and repeats every 9.3 Å, with the crystal's lattice held. The vacancy is made by removing Cu⁺, against a uniform background charge, so no polaron goes with it.", "The potential's own figures and the size corrections come from structures that the learned potential PET-MAD relaxed and DFT didn't. The potential was trained on r²SCAN, and has no notion of charge.", "Each energy has its own size correction, for the strain between the defect and its periodic copies, which the potential finds in a cell of 256 atoms.", "The search follows a limited number of forms and hops, and can miss a lower path.", "Fixed settings of the search for hops, unless a run says otherwise: BFGS relaxes the defect's forms to 0.015 eV/Å or for 150 steps, whichever comes first. Each hop is first relaxed halfway along, in up to 5 of the roomiest ways past the atoms in between. Only hops that may bear on a barrier, and a few more, get a band, by one of those ways. Another way gets one only if its middle lies below that band's top, so a lower way can be missed. A band starts with 5 to 9 images between its ends, and has springs of 1 eV/Å² and the improved tangent. FIRE moves it to 0.3 eV/Å or for 25 steps, and then, with its top image climbing and looser limits for the others, to 0.04 eV/Å or for 80 steps. A band that passes a resting place is split there. A top image that hasn't settled is then moved on its own, by BFGS. A hop is given up if its ends relax to other places, if over 0.12 eV/Å is left on its top image, or if an atom jumps over 2.2 Å between images. In a larger cell BFGS relaxes each form and saddle to 0.01 eV/Å or for 110 steps, with a saddle kept from moving along its band. Any band still running 120 minutes into the search is stopped, and so is any relaxation at 180 minutes.", "Fixed settings of DFT's correction of a hop: it takes up to 10 quasi-Newton steps, which start from the potential's force constants and move no atom over 0.2 Å. They end once the next is predicted to change the energy by under 0.02 eV, or 0.06 after the last that is allowed, and that change is added. A saddle whose first forces reach 0.15 eV/Å (rms) is also tested by a step off it, if any step is left.", "The remaining notes are on the crystal's structure and ground state.", "r²SCAN binds monovalent Cu in oxides too weakly against divalent Cu and the metal, by about 0.1 eV for each Cu atom in our test against measurement. So it makes Cu₂O unstable against CuO and Cu, though the real one is stable.", "r²SCAN puts Cu's and Ag's filled d levels too high, so such a compound's gap is typically 0.8 to 1.5 eV too narrow, and can close."], "values": {"barrier_eV": 1.16, "path_crosses_the_crystal": "in the ab plane", "hops_calculated_in_DFT": [{"between": "two Cu sites", "length_Å": 3.22, "direction": "along a", "saddle_above_the_lowest_form_eV": 1.16}], "neighbours_of_the_moving_ion": {"at_the_limiting_saddle": "4 O at 2.34 Å and 2 Sc at 3.00 Å", "nearest_other_atom_there": "Cu at 2.76 Å", "nearest_O_there_had_they_not_moved": "2.43 Å", "nearest_O_when_it_is_on_its_lattice_site": "2 at 1.82 Å"}, "size_correction_in_the_barrier_eV": 0.03, "by_the_learned_potential_alone": {"barrier_eV": 1.17, "energies_along_the_limiting_hop_without_size_correction_eV": [0.0, 0.16, 0.53, 0.95, 1.15, 0.96, 0.54, 0.16, 0.0], "limiting_hop_bows_by_Å": 0.0}}, "structure": {"cell": {"a": 3.216, "c": 17.031}, "sites": [["Cu", "3a", 0, 0, 0], ["Sc", "3b", 0, 0, 0.5], ["O", "6c", 0, 0, 0.107]], "relaxed_in": "r²SCAN", "starting_structure": "a measured one from the Crystallography Open Database"}, "ground_state": {"method": "r²SCAN", "program": "dft", "energy_above_hull_meV_per_atom": 12, "magnetic_order": "none"}, "notes_on_the_results": {"notes": ["For the vacancy, DFT's energy is that of a structure which the potential relaxed and DFT didn't, since DFT's forces on it were already small.", "On the potential's vacancy and saddle, r²SCAN found forces of 0.08 eV/Å (rms). Relaxing the saddle in r²SCAN moved atoms by up to 0.05 Å. That took 1 step for the saddle.", "Of 2 candidate hops, the potential has a finished band for 1. Those with no finished band include one of 5.97 Å along ⟨−1 1 1⟩, whose roughly relaxed middle lies at 3.39 eV.", "No barrier is given for all three directions, since the search in the learned potential failed to reach the saddle of a hop that may decide the barrier, and a second search, in PET-OMat, gave no sound path either.", "In the supercell the potential has 1.15 eV for the saddle that limits its own easiest path, and on the same structures, with no atom moved, a second potential, PET-OMat, has 0.93 eV."]}, "run_times": {"this_property": ["The learned potential PET-MAD, relaxations and nudged elastic bands for a vacancy's hops, then single points of the smaller cell in PET-OMat (63 atoms, at least 1 path, minima and saddles relaxed again with 255 atoms): 6.9 min on 16 vCPUs (AMD EPYC).", "The learned potential PET-MAD, finite-difference Hessian to precondition DFT's steps, 2 runs (63 atoms): 39 to 48 s each on 4 vCPUs.", "r²SCAN single point, 3 runs (63 atoms, 1 k-point, charged cell): 16 to 25 s each on 4 vCPUs (AMD EPYC), summing to 58 s.", "Together these used 2.0 vCPU-hours."]}}